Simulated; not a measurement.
{"formula": "Sc2MgIn5", "space_group": "Pbam", "property": "electric field gradients and quadrupole couplings", "method": {"name": "r²SCAN", "program": "dft", "known_error": "In our tests on 74 crystals, 83 quadrupole couplings of various elements lay typically 10% from the measured ones, and within 25% four times in five, though small ones can be far off."}, "notes": ["The gradients are for atoms at rest. Vzz is the tensor's principal value of largest size. A coupling is the size of eQVzz/h, for the isotope's tabulated quadrupole moment Q (Stone, IAEA, INDC(NDS)-0833, 2021). A site's number counts its element's sites in the structure's order.", "Spin–orbit coupling is left out, which can move the gradients at and beside In. In our tests it moved some heavy elements' by next to nothing, and Bi's in Bi₂Se₃ by over half."], "caution": "Some of these results are doubtful; see the notes after them.", "values": {"sites": {"Sc": {"Vzz_1e21_V_per_m2": 0.1, "asymmetry": 0.29, "isotope": "45Sc", "quadrupole_coupling_size_MHz": 0.539, "highest_NQR_line_MHz": 0.115}, "Mg": {"Vzz_1e21_V_per_m2": 0.75, "asymmetry": 0.29, "isotope": "25Mg", "quadrupole_coupling_size_MHz": 3.61, "highest_NQR_line_MHz": 1.07}, "In1": {"Vzz_1e21_V_per_m2": 11.7, "asymmetry": 0.34, "Vzz_axis": "at 59° to its shortest bond (to Mg)", "isotope": "115In", "quadrupole_coupling_size_MHz": 218, "highest_NQR_line_MHz": 35.9}, "In2": {"Vzz_1e21_V_per_m2": 10.2, "asymmetry": 0.36, "Vzz_axis": "along c", "isotope": "115In", "quadrupole_coupling_size_MHz": 190, "highest_NQR_line_MHz": 31.4}, "In3": {"Vzz_1e21_V_per_m2": 11.0, "asymmetry": 0.17, "Vzz_axis": "at 50° to its shortest bond (to Mg)", "isotope": "115In", "quadrupole_coupling_size_MHz": 206, "highest_NQR_line_MHz": 34.2}}}, "structure": {"cell": {"a": 6.289, "b": 12.583, "c": 4.477}, "sites": [["Sc", "4g", 0.2355, 0.3699, 0], ["Mg", "2b", 0, 0, 0.5], ["In", "2d", 0, 0.5, 0.5], ["In", "4g", 0.2344, 0.1188, 0], ["In", "4h", 0.0127, 0.7548, 0.5]], "relaxed_in": "r²SCAN", "starting_structure": "a guess, made by putting other elements into another crystal's structure, and relaxing or resizing it with learned potentials"}, "ground_state": {"method": "r²SCAN", "program": "dft", "energy_above_hull_meV_per_atom": 0, "magnetic_order": "none"}, "notes_on_the_results": {"notes": ["By Löwdin's projections, In1's p orbital along the axis of Vzz holds 0.63 electrons, and the two across it 0.87 each on average; In2's p orbital along the axis of Vzz holds 0.69 electrons, and the two across it 0.86 each on average; In3's p orbital along the axis of Vzz holds 0.63 electrons, and the two across it 0.82 each on average. These counts move charge from anions to cations, so they compare only between sites with like neighbours, and to about 0.03 electron. In our tests such counts followed large changes of a gradient, but not always those of about 10%.", "At Sc and Mg, a coarser mesh of k-points may change the gradient by up to a quarter, or by 0.04 × 10²¹ V/m² where it is small."]}, "run_times": {"this_property": ["r²SCAN single point with electric field gradients, 2 runs (16 atoms): 14 s (252 k-points) and 19 s (528 k-points) on 16 vCPUs (AMD EPYC).", "r²SCAN single point (16 atoms, 252 k-points): 19 s on 16 vCPUs (AMD EPYC).", "Together these used 14 vCPU-minutes."]}}